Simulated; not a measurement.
{"formula": "EuInBr3", "space_group": "Cmcm", "property": "magnetic ordering temperature, exchange couplings and magnons", "method": {"name": "r²SCAN+U (U = 5.4 eV on Eu) linear response, with a classical Monte Carlo", "program": "The DFT code and UppASD 6.0.2", "known_error": "It gave 0.5 to 2.9 times the measured one, and came within a quarter for none."}, "notes": ["These values belong to the calculated collinear order, which may well not be the real one, and another order would have others.", "The spins are turned slightly, with all the electrons free to relax, and the energy is mapped on E = −Σ J e·e over pairs of unit vectors, so a positive J favours parallel spins.", "The model leaves out anisotropy, which can hold a collinear order against a small gain.", "The Curie–Weiss temperature is much rougher than an ordering temperature, and can have the wrong sign where couplings compete.", "A coupling's neighbours are the number of such pairs that an atom of its first site has, on average.", "With the same couplings, quantum spins S would have mean-field and Curie–Weiss temperatures (S + 1)/S times as large as these classical ones.", "The model leaves out the spins' dipolar energy, which matters where they order at a few kelvin.", "With a U the couplings and magnons may still be too strong. Classical spins order too low, which can hide that in the temperature.", "The remaining notes are on the crystal's structure and ground state.", "r²SCAN can make the volume of a compound of divalent Eu 5% too small.", "r²SCAN puts europium's filled 4f states too high, so the real gap may be much wider than r²SCAN's.", "r²SCAN+rVV10 can choose the wrong magnetic order, or give one to a crystal that really has none."], "caution": "Some of these results are doubtful; see the notes after them.", "structure": {"cell": {"a": 4.406, "b": 13.884, "c": 11.041}, "sites": [["Eu", "4a", 0, 0, 0], ["In", "4c", 0, 0.2526, 0.25], ["Br", "4c", 0, 0.9198, 0.25], ["Br", "8f", 0, 0.3589, 0.5532]], "relaxed_in": "r²SCAN+rVV10", "starting_structure": "a calculated one from the Alexandria database"}, "values": {"curie_temperature_K": null, "mean_field_temperature_K": null, "curie_weiss_temperature_K": 2.0, "model_keeps_the_order": false, "magnon_bandwidth_meV": null, "mean_spins_with_what_they_induce_μB": {"Eu": 7.0}, "chief_couplings": [{"pair": "Eu–Eu", "distance_Å": 4.41, "neighbours": 2, "J_meV": 0.27}]}, "ground_state": {"method": "r²SCAN+rVV10", "program": "dft", "energy_above_hull_meV_per_atom": 42, "magnetic_order": "ferromagnetic", "kind_of_order_is_decided_in_this_method": false}, "notes_on_the_results": {"notes": ["Europium's couplings are weak, so they can be sensitive to the PAW data, to the U, and to the orbitals on which that acts, which here are orthogonalised pseudo-atomic ones.", "In this calculation it is an insulator.", "All of one atom's couplings add up to: Eu +0.51 meV. The model fades them out between 7 and 14 Å, and each sum is of the faded ones, though the chief couplings are given whole.", "Cooled in UppASD, the model ends in another collinear order, 0.04 meV per spin below this order. That gain is 12.4% of the cooled state's energy. In that state the Eu–Eu pairs at 5.52 Å that are parallel in this order have a mean cosine of −1.00, and the Eu–Eu pairs at 9.58 Å that are parallel in this order have a mean cosine of −1.00.", "In a classical Monte Carlo (UppASD) the cooled state orders at 0.82 K, against 2.3 K in mean field. Since that state isn't the collinear order that was calculated, neither of its temperatures is given as a value. Couplings from small turns may not hold so far from the calculated order, so they suggest only that turning some spins would lower it.", "The response is on a k-mesh of 81 points, with a smearing of 0.05 eV.", "The remaining notes are on the crystal's structure and ground state.", "The magnetic order is undecided, since the lowest states are too close to rank with confidence.", "The gap depends on the order: in r²SCAN+rVV10 and on the same k-points, another state, with opposed spins and no net moment, has a gap that is 0.08 eV wider."]}, "run_times": {"this_property": ["r²SCAN+U single point (10 atoms, 40 k-points, spin-polarised, light settings): 41 s on 4 vCPUs (Intel Xeon).", "r²SCAN+U single point with exchange couplings (10 atoms, 81 k-points, spin-polarised): 7.2 min on 4 vCPUs (Intel Xeon).", "UppASD, classical Heisenberg Monte Carlo temperature scan with the model's ground state (2 spins and 60 couplings per cell, supercells of some thousands of spins): 1.8 min on 2 vCPUs (AMD EPYC).", "Together these used 35 vCPU-minutes."]}}